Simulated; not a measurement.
{"material": "amorphous Si₀.₆Sr₀.₄O₀.₉₇N₀.₄₂ on 4H-SiC", "family": "amorphous insulators on GaN and silicon carbide", "design": {"channel": "4H-SiC", "host": "Si", "guest": "Sr", "share": 0.4, "nitrogen": 0.3}, "what": "one cell of amorphous Si₀.₆Sr₀.₄O₀.₉₇N₀.₄₂", "formula": "Sr19N20O47Si29", "method": "Quenched from the melt with the learned potential PET-MAD, which also gave the vibrations, and relaxed with its cell in r²SCAN (our DFT code). The gap with vibrations is from one snapshot, so its difference from the gap at rest is noisy. A gap is at Γ. It passes over one filled level for every 20 anions, and up to as many empty ones that are spread over fewer than ten atoms. The optical permittivity is from r²SCAN in VASP.", "check_against_measurements": {"summary": "Barriers for holes were compared with 18 photoemission values from three groups, mostly of simple oxides on GaN. A change of insulator within one group's values was 0.63 eV off, against 1.03 eV for predicting no change, but among the metal oxides alone it was hardly better than predicting no change. Barriers for electrons failed the same check (1.6 eV off, no better than no change), and oxynitrides, the interface's own dipole and the other properties are unchecked.", "properties": {"barrier for holes": {"bar": "missed, with an error in a change of 0.63 eV, where 0.5 was allowed and predicting no change gives 1.03", "least_change_taken_as_resolved": "0.65 eV"}}, "failed": {"barrier for electrons": "an error in a change of 1.63 eV, against a bar of 0.50 and 1.60 for predicting no change"}}, "known_limit": "Against 12 measured cases on GaN and SiC, ten of this method's conduction edges were within about 0.8 eV, as often high as low. MgO's was about 3 eV too low, and that of an oxide of Al and Ti 1.5 eV too high. So a change in the barrier for electrons between insulators was no better than predicting none.", "caveats": ["By our own rule, a cell is partly crystallised if its cations' strongest Bragg peak is over half a perfect crystal's. Glassy ones have 0.15 to 0.4 of it, and some lie between.", "The hybrid's gaps of these glasses can miss those of real films by about 2 eV either way. Silica's is 9.9 eV against a measured 8.9 (Afanas'ev and Stesmans, 2000), and MgO's barriers on GaN are 2.3 eV for holes and 0.1 for electrons, against a measured 1.2 and 2.8 (Supardan and colleagues, 2019)."], "quench_ps": 13.8, "partly_crystallised": false, "density_g_cm3": 3.5, "optical_permittivity_zz": 2.965, "gap_ev": {"r2scan": 3.147, "hse06": 4.01, "dielectric_dependent_pbe0": 5.468, "dielectric_dependent_pbe0_with_vibrations": 5.444}, "cations": {"Si": {"anions_around": 4.0, "median_bond_angstrom": 1.681}, "Sr": {"anions_around": 6.158, "median_bond_angstrom": 2.608}}, "largest_force_left_ev_angstrom": 0.047, "structure_from_learned_potential": {"lattice_angstrom": [[12.003, 0.0, 0.0], [0.0, 12.003, 0.0], [0.0, 0.0, 12.003]], "sites_fractional": [["N", 0.9745, 0.977, 0.8114], ["Si", 0.9072, 0.8763, 0.7223], ["N", 0.835, 0.5709, 0.8841], ["N", 0.7118, 0.3709, 0.7382], ["Si", 0.7608, 0.6118, 0.5508], ["O", 0.8299, 0.6735, 0.4465], ["Sr", 0.7308, 0.8704, 0.098], ["Sr", 0.9958, 0.4941, 0.998], ["Si", 0.6678, 0.0468, 0.9045], ["O", 0.2548, 0.674, 0.4303], ["O", 0.9162, 0.8376, 0.3338], ["Si", 0.0202, 0.4218, 0.6366], ["O", 0.138, 0.2485, 0.4248], ["Sr", 0.3019, 0.9019, 0.3903], ["O", 0.753, 0.4777, 0.1127], ["Sr", 0.1984, 0.001, 0.0412], ["Si", 0.4506, 0.0643, 0.0006], ["Si", 0.3179, 0.2246, 0.1281], ["N", 0.6612, 0.2588, 0.5708], ["Sr", 0.555, 0.5176, 0.4117], ["N", 0.0458, 0.1227, 0.5783], ["N", 0.136, 0.3329, 0.6408], ["O", 0.798, 0.0523, 0.9494], ["O", 0.8432, 0.1621, 0.4707], ["O", 0.3743, 0.3934, 0.3572], ["Sr", 0.3745, 0.9775, 0.7518], ["O", 0.6403, 0.6648, 0.5699], ["N", 0.9091, 0.3316, 0.5944], ["Sr", 0.3829, 0.749, 0.066], ["N", 0.644, 0.1109, 0.779], ["O", 0.6407, 0.1606, 0.3688], ["Si", 0.3001, 0.4258, 0.2493], ["N", 0.6861, 0.8205, 0.3214], ["O", 0.0417, 0.5087, 0.5281], ["O", 0.9281, 0.29, 0.062], ["O", 0.3628, 0.3593, 0.8954], ["O", 0.1353, 0.8586, 0.8906], ["Si", 0.9502, 0.1727, 0.1197], ["Sr", 0.4349, 0.1974, 0.4525], ["N", 0.0029, 0.4984, 0.7547], ["Sr", 0.5556, 0.5421, 0.7187], ["Si", 0.8096, 0.753, 0.3312], ["Si", 0.2153, 0.6588, 0.298], ["N", 0.7655, 0.9062, 0.7251], ["Si", 0.1502, 0.2495, 0.2923], ["Si", 0.0682, 0.9782, 0.5735], ["Sr", 0.2395, 0.4656, 0.512], ["O", 0.4239, 0.1493, 0.8931], ["O", 0.5261, 0.8257, 0.1775], ["O", 0.3715, 0.8054, 0.561], ["N", 0.9521, 0.7524, 0.7919], ["Si", 0.7116, 0.6234, 0.9147], ["O", 0.4248, 0.1394, 0.1186], ["O", 0.1905, 0.0644, 0.8471], ["Si", 0.6372, 0.2521, 0.7147], ["Si", 0.7659, 0.3692, 0.605], ["O", 0.0863, 0.624, 0.3105], ["O", 0.0492, 0.6875, 0.9971], ["O", 0.9368, 0.8768, 0.9988], ["O", 0.6669, 0.7144, 0.8201], ["Si", 0.5693, 0.7415, 0.2785], ["Si", 0.3077, 0.4393, 0.9982], ["O", 0.2911, 0.5608, 0.2393], ["Si", 0.387, 0.694, 0.4887], ["Si", 0.1157, 0.9661, 0.8015], ["N", 0.8435, 0.1349, 0.6965], ["N", 0.7461, 0.4765, 0.5143], ["N", 0.4725, 0.7192, 0.3805], ["O", 0.1674, 0.3825, 0.264], ["Sr", 0.5769, 0.8619, 0.5165], ["O", 0.613, 0.5327, 0.9123], ["Sr", 0.7653, 0.3631, 0.9351], ["O", 0.2785, 0.1643, 0.5751], ["Si", 0.471, 0.277, 0.8763], ["Si", 0.7318, 0.6025, 0.1585], ["N", 0.385, 0.9465, 0.9844], ["Sr", 0.0281, 0.7236, 0.5073], ["Sr", 0.1658, 0.2684, 0.85], ["O", 0.1602, 0.9412, 0.6752], ["O", 0.7113, 0.6838, 0.0392], ["Si", 0.6516, 0.8435, 0.7858], ["O", 0.4082, 0.5754, 0.5535], ["Si", 0.7431, 0.0452, 0.6853], ["Si", 0.9158, 0.187, 0.5944], ["O", 0.4538, 0.0137, 0.4032], ["Si", 0.9112, 0.6044, 0.7709], ["N", 0.9558, 0.8981, 0.5939], ["Si", 0.7052, 0.1557, 0.4833], ["O", 0.5713, 0.3025, 0.9578], ["O", 0.0497, 0.1871, 0.2252], ["N", 0.607, 0.6105, 0.2285], ["O", 0.2295, 0.7721, 0.2249], ["Si", 0.0172, 0.7846, 0.9137], ["O", 0.3731, 0.5542, 0.0047], ["O", 0.8468, 0.6351, 0.6523], ["Sr", 0.9214, 0.4877, 0.3676], ["O", 0.0033, 0.0887, 0.0144], ["O", 0.2266, 0.1946, 0.0389], ["O", 0.1192, 0.9471, 0.4527], ["N", 0.347, 0.3666, 0.1266], ["Sr", 0.9422, 0.031, 0.3579], ["O", 0.5911, 0.0732, 0.0143], ["N", 0.8404, 0.6612, 0.2251], ["Si", 0.1555, 0.2158, 0.5633], ["O", 0.6471, 0.9105, 0.9065], ["O", 0.1784, 0.4317, 0.9762], ["Si", 0.9247, 0.0052, 0.9401], ["O", 0.5413, 0.8701, 0.719], ["O", 0.5035, 0.2858, 0.743], ["O", 0.2694, 0.1912, 0.2554], ["Sr", 0.5661, 0.023, 0.2515], ["O", 0.6841, 0.0389, 0.5576], ["Sr", 0.5437, 0.4615, 0.0837], ["Sr", 0.0167, 0.7587, 0.1797], ["O", 0.864, 0.0905, 0.1799]]}, "structure_after_r2scan": {"lattice_angstrom": [[12.128, 0.472, -0.461], [0.472, 11.7, 0.45], [-0.461, 0.45, 11.794]], "sites_fractional": [["N", 0.9818, 0.9739, 0.812], ["Si", 0.9179, 0.8723, 0.7225], ["N", 0.8712, 0.5589, 0.9041], ["N", 0.7165, 0.3758, 0.7398], ["Si", 0.7432, 0.6322, 0.5747], ["O", 0.7594, 0.7424, 0.4802], ["Sr", 0.5691, 0.7932, 0.0372], ["Sr", 0.032, 0.4893, 0.0562], ["Si", 0.6842, 0.0572, 0.9029], ["O", 0.2607, 0.6668, 0.419], ["O", 0.8531, 0.8652, 0.3231], ["Si", 0.0211, 0.4151, 0.63], ["O", 0.1606, 0.25, 0.4157], ["Sr", 0.2954, 0.8993, 0.3821], ["O", 0.7842, 0.4583, 0.179], ["Sr", 0.231, 0.9988, 0.0523], ["Si", 0.468, 0.0711, 0.9869], ["Si", 0.3322, 0.2308, 0.1235], ["N", 0.6605, 0.2871, 0.5601], ["Sr", 0.5528, 0.4806, 0.4243], ["N", 0.0433, 0.1191, 0.557], ["N", 0.137, 0.317, 0.6343], ["O", 0.8142, 0.0749, 0.9414], ["O", 0.8293, 0.1826, 0.4508], ["O", 0.3611, 0.3975, 0.357], ["Sr", 0.3694, 0.9895, 0.7439], ["O", 0.6323, 0.6649, 0.6329], ["N", 0.9064, 0.3337, 0.5895], ["Sr", 0.2879, 0.7107, 0.0479], ["N", 0.652, 0.1217, 0.7666], ["O", 0.6155, 0.1994, 0.3559], ["Si", 0.2958, 0.4338, 0.2349], ["N", 0.6318, 0.8189, 0.2794], ["O", 0.0318, 0.5072, 0.5189], ["O", 0.9852, 0.2935, 0.0229], ["O", 0.3601, 0.3709, 0.877], ["O", 0.1506, 0.8504, 0.9088], ["Si", 0.982, 0.1794, 0.1054], ["Sr", 0.4223, 0.1838, 0.4501], ["N", 0.0153, 0.4795, 0.7533], ["Sr", 0.5471, 0.5434, 0.7604], ["Si", 0.7597, 0.7708, 0.3381], ["Si", 0.1962, 0.6719, 0.29], ["N", 0.7738, 0.904, 0.7194], ["Si", 0.1711, 0.2452, 0.2818], ["Si", 0.0709, 0.9661, 0.5699], ["Sr", 0.235, 0.4639, 0.513], ["O", 0.4301, 0.16, 0.872], ["O", 0.4348, 0.769, 0.1747], ["O", 0.3741, 0.7902, 0.5585], ["N", 0.9716, 0.7424, 0.8031], ["Si", 0.7526, 0.6167, 0.9436], ["O", 0.4395, 0.1428, 0.1047], ["O", 0.1885, 0.0664, 0.8518], ["Si", 0.6373, 0.2677, 0.706], ["Si", 0.767, 0.3842, 0.6076], ["O", 0.0754, 0.6316, 0.306], ["O", 0.0723, 0.6859, 0.0291], ["O", 0.9428, 0.8697, 0.9953], ["O", 0.6851, 0.7198, 0.8546], ["Si", 0.5324, 0.7174, 0.2723], ["Si", 0.329, 0.4526, 0.9822], ["O", 0.2648, 0.5726, 0.2159], ["Si", 0.3897, 0.6739, 0.495], ["Si", 0.1215, 0.9653, 0.809], ["N", 0.8465, 0.1269, 0.6773], ["N", 0.7458, 0.5042, 0.5178], ["N", 0.4831, 0.6862, 0.3993], ["O", 0.169, 0.3802, 0.2307], ["Sr", 0.5675, 0.8519, 0.5197], ["O", 0.6595, 0.5261, 0.9508], ["Sr", 0.7904, 0.3509, 0.938], ["O", 0.279, 0.1318, 0.5826], ["Si", 0.4715, 0.289, 0.8561], ["Si", 0.7379, 0.5899, 0.1968], ["N", 0.4154, 0.9486, 0.9753], ["Sr", 0.9827, 0.7161, 0.4871], ["Sr", 0.1466, 0.2968, 0.8566], ["O", 0.1634, 0.9341, 0.6852], ["O", 0.7616, 0.6708, 0.0713], ["Si", 0.6694, 0.8489, 0.791], ["O", 0.4075, 0.5512, 0.5713], ["Si", 0.7422, 0.0493, 0.6744], ["Si", 0.9142, 0.1863, 0.5797], ["O", 0.4536, 0.0049, 0.3915], ["Si", 0.9319, 0.5953, 0.7819], ["N", 0.9613, 0.8927, 0.5926], ["Si", 0.6944, 0.1829, 0.4714], ["O", 0.5748, 0.3143, 0.9373], ["O", 0.0815, 0.1713, 0.2177], ["N", 0.6003, 0.5959, 0.2209], ["O", 0.1964, 0.7957, 0.22], ["Si", 0.032, 0.7806, 0.9279], ["O", 0.4079, 0.5559, 0.9813], ["O", 0.8541, 0.6408, 0.6619], ["Sr", 0.8925, 0.4471, 0.3776], ["O", 0.0183, 0.0683, 0.0269], ["O", 0.2332, 0.2056, 0.0381], ["O", 0.1143, 0.9355, 0.4489], ["N", 0.3605, 0.3742, 0.1222], ["Sr", 0.9352, 0.042, 0.3458], ["O", 0.6055, 0.0836, 0.0061], ["N", 0.8215, 0.6473, 0.2945], ["Si", 0.158, 0.2015, 0.5597], ["O", 0.6766, 0.919, 0.9085], ["O", 0.199, 0.4781, 0.9676], ["Si", 0.9343, 0.0037, 0.9399], ["O", 0.5508, 0.883, 0.7258], ["O", 0.503, 0.3096, 0.7228], ["O", 0.2961, 0.1909, 0.2556], ["Sr", 0.5805, 0.0296, 0.2527], ["O", 0.6726, 0.0587, 0.5435], ["Sr", 0.5744, 0.4291, 0.1033], ["Sr", 0.9473, 0.7582, 0.1779], ["O", 0.875, 0.1532, 0.1671]]}, "run_times": ["r²SCAN and HSE06 on the channel's crystal in our DFT code (8 atoms): 8 s on 16 vCPUs (Intel Xeon).", "melt, quench and vibrations of the glass with PET-MAD, 6 runs (115 atoms): 3,086 to 3,284 s each on 4 vCPUs (AMD EPYC).", "r²SCAN relaxation of the glass in our DFT code, 6 runs (115 atoms): 226 to 850 s each on 16 vCPUs (AMD EPYC, Intel Xeon).", "levels of the glass in our DFT code, once with HSE06 and twice with dielectric-dependent PBE0, 6 runs (115 atoms): 249 to 459 s each on 16 vCPUs (AMD EPYC, Intel Xeon).", "melt and quench of the insulator on the channel with PET-MAD, 10 runs (286 atoms): 946 to 1,832 s each on 16 vCPUs (AMD EPYC, Intel Xeon).", "r²SCAN relaxation of the stack in our DFT code, 10 runs (382 atoms): 162 to 600 s each on 16 vCPUs (AMD EPYC, Intel Xeon)."]}